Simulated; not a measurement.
{"formula": "C6H20CuN4O6", "space_group": "P-1", "property": "magnetic ordering temperature, exchange couplings and magnons", "method": {"name": "r²SCAN+rVV10 fit to collinear orders' energies, with a classical Monte Carlo", "program": "The DFT code and UppASD 6.0.2", "known_error": "Our tests had too few crystals with such spins to give its error."}, "notes": ["These values belong to the calculated collinear order, which may well not be the real one, and another order would have others.", "The couplings are from the energies of collinear orders, with the relaxed crystal held. 14 runs were made, in cells of up to 74 atoms. The k-meshes have 18 to 24 points.", "This fit gave KCuF₃ five times its measured temperature, so with spins on Cu its temperatures may be far too high.", "The model leaves out anisotropy, which can hold a collinear order against a small gain.", "The Curie–Weiss temperature is much rougher than an ordering temperature, and can have the wrong sign where couplings compete.", "A coupling's neighbours are the number of such pairs that an atom of its first site has, on average.", "With the same couplings, quantum spins S would have mean-field and Curie–Weiss temperatures (S + 1)/S times as large as these classical ones.", "The remaining notes are on the crystal's structure and ground state.", "Without a U, the gap in r²SCAN+rVV10 of a compound with moments on an open d shell can be several times too narrow.", "r²SCAN+rVV10 can choose the wrong magnetic order, or give one to a crystal that really has none."], "caution": "Some of these results are doubtful; see the notes after them.", "structure": {"cell": {"a": 6.324, "b": 6.547, "c": 7.912, "alpha": 90.66, "beta": 107.45, "gamma": 108.13}, "sites": [["N", "2i", 0.1542, 0.3211, 0.0511], ["N", "2i", 0.2665, 0.9877, 0.2152], ["H", "2i", 0.0617, 0.3774, 0.1154], ["H", "2i", 0.1515, 0.3953, 0.9374], ["H", "2i", 0.1826, 0.8652, 0.7364], ["H", "2i", 0.176, 0.0957, 0.7082], ["H", "2i", 0.1976, 0.8835, 0.295], ["H", "2i", 0.2731, 0.2343, 0.389], ["H", "2i", 0.3893, 0.94, 0.1812], ["H", "2i", 0.4749, 0.5331, 0.2353], ["H", "2i", 0.4432, 0.7735, 0.5967], ["H", "2i", 0.5014, 0.3348, 0.0964], ["Cu", "1a", 0, 0, 0], ["C", "2i", 0.0264, 0.441, 0.5853], ["C", "2i", 0.3818, 0.208, 0.312], ["C", "2i", 0.3946, 0.3649, 0.173], ["O", "2i", -0.0087, 0.754, 0.4376], ["O", "2i", 0.0821, 0.5518, 0.7325], ["O", "2i", 0.2531, 0.0141, 0.7943]], "relaxed_in": "r²SCAN+rVV10", "starting_structure": "a measured one from the Crystallography Open Database"}, "values": {"curie_temperature_K": null, "mean_field_temperature_K": null, "curie_weiss_temperature_K": 0.22, "model_keeps_the_order": false, "magnon_bandwidth_meV": null, "mean_spins_with_what_they_induce_μB": {"Cu": 1.0}, "chief_couplings": [{"pair": "Cu–Cu", "distance_Å": 6.32, "neighbours": 2, "J_meV": 0.03}, {"pair": "Cu–Cu", "distance_Å": 7.56, "neighbours": 2, "J_meV": 0.0}, {"pair": "Cu–Cu", "distance_Å": 8.52, "neighbours": 2, "J_meV": 0.0}, {"pair": "Cu–Cu", "distance_Å": 9.41, "neighbours": 2, "J_meV": 0.0}]}, "ground_state": {"method": "r²SCAN+rVV10", "program": "dft", "energy_above_hull_meV_per_atom": 100, "magnetic_order": "ferromagnetic", "kind_of_order_is_decided_in_this_method": false}, "notes_on_the_results": {"notes": ["They are fitted to E = −Σ J e·e over pairs of unit vectors, so a positive J favours parallel spins. There are 6 couplings, out to 9.4 Å, which take in those of longer bonds. Of the couplings, 2 are too small to tell from none, and taken as none. The fit misses the energies by 0.00 meV per spin, where those energies span 0.08 meV per spin.", "All of one atom's couplings add up to: Cu +0.06 meV.", "Cooled in UppASD, the model ends in another collinear order, 0.01 meV per spin below this order. That gain is 31.3% of the cooled state's energy. In that state the Cu–Cu pairs at 7.56 Å that are parallel in this order have a mean cosine of −1.00, and the Cu–Cu pairs at 9.41 Å that are parallel in this order have a mean cosine of −1.00.", "In a classical Monte Carlo (UppASD) the cooled state orders at 0.17 K, against 0.32 K in mean field. Since that state isn't the collinear order that was calculated, neither of its temperatures is given as a value.", "The remaining notes are on the crystal's structure and ground state.", "Its volume ends 5% smaller than in the measured structure from which it began. The calculation leaves out thermal and zero-point expansion.", "The magnetic order is undecided, since the lowest states are too close to rank with confidence."]}, "run_times": {"this_property": ["r²SCAN+rVV10 single point, 14 runs (74 atoms, spin-polarised): from 11 s (20 k-points) to 35 s (24 k-points) on 16 vCPUs, summing to 4.7 min.", "UppASD, classical Heisenberg Monte Carlo temperature scan with the model's ground state (1 spin and 4 couplings per cell, supercells of some thousands of spins): 29 s on 16 vCPUs (AMD EPYC).", "Together these used 83 vCPU-minutes."]}}